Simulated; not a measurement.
{"formula": "Ti7TaN8", "space_group": "Fm-3m", "property": "electron–phonon coupling and superconductivity", "method": {"name": "Harmonic phonons and their coupling to the electrons by linear response in PBEsol, with spin–orbit coupling, and then the isotropic Eliashberg equations, with an assumed μ* of 0.13, the conventional value (arXiv:cond-mat/9604124), which we take at the phonons' root mean square energy", "program": "dft", "known_error": "In our tests on 11 heavy superconductors it gave 0.4 to 3.4 times the measured transition temperatures, and typically 0.8 times."}, "notes": ["The mesh of phonons stands for a supercell 12 Å wide. The electrons' smearing of 0.4 eV, with which the phonons were calculated, can hide a weak charge-density wave.", "Our own script gets the gap at 0 K, which is Δ and not 2Δ, from the isotropic transition by Mitrović's fit, the coherence length from that gap, and the penetration depth from λ and the plasma energy, as means over directions for a crystal without defects.", "It's in PBEsol since the DFT code's linear response in r²SCAN doesn't take spin–orbit coupling."], "caution": "Some of these results are doubtful; see the notes after them.", "values": {"electron_phonon_coupling_lambda": 0.81, "lambda_by_the_element_that_moves": {"Ti": 0.54, "Ta": 0.07, "N": 0.2}, "three_lowest_branches_share_of_lambda_percent": 8, "most_strongly_coupled_share_of_the_zone_that_gives_half_of_lambda_percent": 47, "superconducting_temperature_K": 13, "superconducting_temperature_at_other_mu_star_K": {"0.10": 17, "0.16": 10}, "superconducting_temperature_anisotropic_K": 14, "superconducting_temperature_by_mcmillans_formula_K": 14, "superconducting_temperature_by_allen_and_dynes_formula_K": 15, "superconducting_gap_meV": 2.1, "gap_spread_percent": 38, "london_penetration_depth_nm": 34, "coherence_length_nm": 40, "sommerfeld_coefficient_with_phonon_enhancement_mJ_per_K2_per_mol_of_formula_units": 28, "states_of_both_spins_at_fermi_level_per_eV_per_atom": 0.41, "plasma_energy_eV": 7.7, "root_mean_square_fermi_speed_1e6_m_per_s": 0.73, "coupling_weighted_logarithmic_mean_phonon_energy_meV": 31, "coupling_weighted_root_mean_square_phonon_energy_meV": 40, "lambda_times_mean_square_phonon_energy_meV2": 1300, "phonon_energy_below_which_half_of_lambda_lies_meV": 27, "highest_phonon_energy_meV": 79}, "structure": {"cell": {"a": 8.513}, "sites": [["Ti", "4a", 0, 0, 0], ["Ti", "24d", 0, 0.25, 0.25], ["Ta", "4b", 0.5, 0.5, 0.5], ["N", "8c", 0.25, 0.25, 0.25], ["N", "24e", 0.2483, 0, 0]], "relaxed_in": "r²SCAN", "starting_structure": "an ordered model of a disordered alloy, made by putting other elements into a structure from the Materials Project or the Crystallography Open Database and relaxing it with the learned potential PET-OMat"}, "ground_state": {"method": "r²SCAN", "program": "dft", "energy_above_hull_meV_per_atom": 30, "magnetic_order": "none"}, "notes_on_the_results": {"notes": ["The values aren't for the structure given, but for the one to which it relaxes again in PBEsol without spin–orbit coupling, where its volume is 1.9% smaller.", "The anisotropic transition temperature is from equations that let the gap vary over the Fermi surface, and follow the density of states away from the Fermi level. At a quarter of that temperature, the middle 90% of the states at the Fermi level have gaps of 1.70 to 2.52 meV, a spread of 38% of their mean.", "With an eighth of the points on the mesh for the Fermi surface, λ comes out 11% higher, and the transition 3.8 K higher. That is usually mostly the coarser mesh's own error, and no error bar. The full mesh's density of states is within 3% of the converged one. The phonons' own mesh wasn't refined."]}, "run_times": {"this_property": ["PBEsol single point, 2 runs (16 atoms): 5 s (4×4×4 k-mesh) and 9 s (9×9×9 k-mesh) on 4 vCPUs (AMD EPYC).", "PBEsol relaxation (16 atoms, 6×6×6 k-mesh, 5 steps): 11 s on 4 vCPUs (AMD EPYC).", "PBEsol+SOC DFPT electron–phonon coupling with its ground state, Boltzmann resistivity and Eliashberg equations (16 atoms, 6×6×6 k-mesh, 2×2×2 q-mesh, 14×14×14 fine k- and q-mesh): 7.7 h on 60 vCPUs (Intel Xeon).", "Together these used 459 vCPU-hours."]}}